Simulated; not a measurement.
{"formula": "WRh2Zn2", "space_group": "Cmmm", "property": "electric field gradients and quadrupole couplings", "method": {"name": "r²SCAN", "program": "dft", "known_error": "In our tests on 74 crystals, 83 quadrupole couplings of various elements lay typically 10% from the measured ones, and within 25% four times in five, though small ones can be far off."}, "notes": ["The gradients are for atoms at rest. Vzz is the tensor's principal value of largest size. A coupling is the size of eQVzz/h, for the isotope's tabulated quadrupole moment Q (Stone, IAEA, INDC(NDS)-0833, 2021).", "Spin–orbit coupling is left out, which can move the gradients at and beside W. In our tests it moved some heavy elements' by next to nothing, and Bi's in Bi₂Se₃ by over half.", "We haven't compared a gradient at W with measurement, so the known error doesn't cover it."], "caution": "Some of these results are doubtful; see the notes after them.", "values": {"sites": {"W": {"Vzz_1e21_V_per_m2": 4.77, "asymmetry": 0.36}, "Rh": {"Vzz_1e21_V_per_m2": 3.76, "asymmetry": 0.23}, "Zn": {"Vzz_1e21_V_per_m2": -1.65, "asymmetry": 0.06, "Vzz_axis": "along a (towards a neighbouring Zn)", "isotope": "67Zn", "quadrupole_coupling_size_MHz": 4.85, "highest_NQR_line_MHz": 1.46}}}, "structure": {"cell": {"a": 2.79, "b": 18.692, "c": 2.806}, "sites": [["W", "2a", 0, 0, 0], ["Rh", "4j", 0, 0.4024, 0.5], ["Zn", "4i", 0, 0.1896, 0]], "relaxed_in": "r²SCAN", "starting_structure": "a calculated one from the Alexandria database"}, "ground_state": {"method": "r²SCAN", "program": "dft", "energy_above_hull_meV_per_atom": 131, "magnetic_order": "none"}, "notes_on_the_results": {"notes": ["At W and Rh, a coarser mesh of k-points may change the gradient by up to a quarter, or by 0.04 × 10²¹ V/m² where it is small."]}, "run_times": {"this_property": ["r²SCAN single point with electric field gradients (5 atoms, 5,400 k-points): 43 s on 16 vCPUs (Intel Xeon).", "r²SCAN single point with electric field gradients (5 atoms, 3,060 k-points): 62 s on 4 vCPUs (Intel Xeon).", "Together these used 16 vCPU-minutes."]}}